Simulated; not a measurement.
{"formula": "InIr2O6", "space_group": "P2_1/m", "property": "Bader charges", "method": {"name": "r²SCAN, with Bader's analysis of the density", "program": "our DFT code", "known_error": "In our tests on over 100 crystals, our DFT code's and VASP's mean charges of an element differed by 0.01 e in the median, and by about 0.3 e at most, in perchlorates, where our DFT code's match a calculation with all the electrons."}, "notes": ["Sites are numbered by element in the order of the structure's list, and are given only where an element's atoms differ by 0.05 e or more.", "A Bader charge is not an oxidation state: in a salt it's usually smaller, and in an alloy it also counts how the atoms share the space.", "Our own script averages the atoms' charges, and gives any maximum of the density on a bond between two like atoms of a non-metal or metalloid to those atoms.", "The values leave out spin–orbit coupling.", "The remaining notes are on the crystal's structure and ground state.", "The ground state's band edges weren't searched for again with spin–orbit coupling, so its gap with that may be too wide. The ground state's two gaps alone don't show whether spin–orbit coupling has inverted the bands.", "The gap of an oxide of Zn, Cd, In or tetravalent Sn in r²SCAN is often half the real one.", "r²SCAN can choose the wrong magnetic order, or give one to a crystal that really has none."], "caution": "The crystal's structure or ground state is in some doubt; see the notes after the results.", "values": {"mean_charges_e": {"In": 2.06, "Ir": 1.9, "O": -0.98}, "charges_of_unlike_sites_e": {"O1": -0.99, "O2": -1.0, "O3": -0.94, "O4": -1.0}, "mean_basin_volumes_Å3": {"In": 11.6, "Ir": 11.4, "O": 11.5}}, "structure": {"cell": {"a": 4.738, "b": 8.922, "c": 4.893, "beta": 90.66}, "sites": [["In", "2e", 0.0108, 0.25, 0.2085], ["Ir", "4f", 0.4977, 0.0781, 0.7201], ["O", "2e", 0.2744, 0.25, 0.5684], ["O", "2e", 0.7132, 0.25, 0.8717], ["O", "4f", 0.2382, 0.5794, 0.5864], ["O", "4f", 0.2855, 0.077, 0.0597]], "relaxed_in": "r²SCAN", "starting_structure": "a calculated one from the Alexandria database"}, "ground_state": {"method": "r²SCAN", "program": "our DFT code", "energy_above_hull_meV_per_atom": 88, "magnetic_order": "antiferromagnetic"}, "notes_on_the_results": {"notes": ["The remaining notes are on the crystal's structure and ground state.", "The crystal's relaxation began in space group P-31m with 9 atoms in the primitive cell, and didn't keep that symmetry.", "The pattern of the opposed spins is in doubt, since the order that was lowest in rougher runs seems to lack a change of structure by which the ground state gained.", "Against the structure on which the magnetic orders were first compared, the lowest one's relaxation strains the crystal by up to 2.8% and shifts atoms by up to 0.21 Å."]}, "run_times": {"this_property": ["Our DFT code, r²SCAN single point with Bader charges (36 atoms, 96 k-points, spin-polarised): 43 s on 16 vCPUs (AMD EPYC)."]}}